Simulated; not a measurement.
{"formula": "NH4LiPO3F", "space_group": "P2_1/c", "property": "lattice thermal conductivity", "of": {"temperature_K": 300}, "method": {"name": "the phonons' Boltzmann equation with three-phonon, four-phonon and isotope scattering, and wave-like tunnelling between branches, on forces from r²SCAN+rVV10", "program": "The DFT code, phono3py 4.13 and FourPhonon 1.3, with our own scripts for the force constants", "known_error": "In our tests near 300 K, some in PBEsol, crystals that were too anharmonic for this method or had imaginary modes came out at 0.3 to 4 times the measured value."}, "notes": ["An element's sites are numbered in the order in which the structure lists them.", "Wavevectors q are in the reciprocal axes of the conventional cell.", "The remaining notes are on the crystal's structure and ground state.", "The gap in r²SCAN+rVV10 is typically 20 to 30% too narrow, by our tests."], "caution": "Some of these results are doubtful; see the notes after them.", "structure": {"cell": {"a": 5.47, "b": 4.935, "c": 14.084, "beta": 91.36}, "sites": [["Li", "4e", 0.1835, 0.0601, 0.2459], ["P", "4e", 0.297, 0.5653, 0.1429], ["O", "4e", 0.1269, 0.0714, 0.7106], ["O", "4e", 0.2409, 0.6365, 0.6257], ["O", "4e", 0.4335, 0.012, 0.3397], ["N", "4e", 0.24, 0.5439, 0.4225], ["H", "4e", 0.0602, -0.0053, 0.9029], ["H", "4e", 0.2548, -0.0601, 0.9955], ["H", "4e", 0.3025, 0.7209, 0.3912], ["H", "4e", 0.3407, 0.1172, 0.8991], ["F", "4e", 0.2396, 0.0733, 0.5424]], "relaxed_in": "r²SCAN+rVV10", "starting_structure": "a measured one from the Crystallography Open Database"}, "values": {"conductivity_W_per_m_K": null}, "ground_state": {"method": "r²SCAN+rVV10", "program": "dft", "energy_above_hull_meV_per_atom": 0, "magnetic_order": "none"}, "notes_on_the_results": {"notes": ["The conductivity isn't settled, since at 300 K the calculated widths of its phonons are on average 43.8% of their frequencies, counting none as over 100%, and we trust this perturbation theory only up to 8%. Without four-phonon scattering, whose calculated rates are unsure once they are so high, the mean width would be 10.5%. The fitted force constants give no imaginary phonon.", "Much of the heat would pass by tunnelling between modes, which this method overestimates in a crystal of weakly bound layers, chains or molecules. The solution itself came to 1.57 W/(m K), as a mean over directions. That and the figures below may be far off, and count as no values. In our tests, crystals that were too anharmonic mostly came out at 0.4 to 0.9 times their measured conductivities, but CuI at 4 times. The force constants were fitted to the forces in 70 randomly displaced supercells, with Born charges found by perturbation theory with r²SCAN.", "By direction, the solution came to 1.72 W/(m K) along a, 1.58 along b and 1.43 along c, and its principal values are 1.39, 1.58 and 1.75. The lowest lies 17° from the normal to a and b. The lowest isn't settled, since much of it is tunnelling between modes, which this method overestimates across weakly bound layers or chains.", "The heat capacity is 2.44 MJ/(m³ K). In displacements as large as classical thermal motion's, the cubic forces are 16% of the harmonic ones. The strongest bonds set that figure, which says little of a loosely held atom. Over all the modes, most of which carry little heat, the phonons' widths are on average 43.8% of their frequencies, and would be 10.5% without four-phonon scattering. Four-phonon collisions make 54% of the scattering of those that carry the heat.", "Half of the heat is carried by phonons below 41 cm⁻¹, and nine tenths below 234, in a spectrum that reaches 3379 and whose widest gap runs from 1768 to 3071. Half is carried by free paths of over 3.8 nm, in modes that hold 0.23% of the heat capacity. Half is carried by phonons that are faster than 2.7 km/s, and half by those that live longer than 0.99 ps. These medians follow whichever modes still carry the heat, so more scattering can raise them.", "By frequency, in steps of 100 cm⁻¹ from zero, the shares of the heat are 77, 10, 5, 1, 2 and 2%, with 4% above 600. By branch, counted from the lowest at each wavevector, the first 6 carry 21, 15, 22, 3, 12 and 3%, and the other 126 together 24%.", "These are the 8 modes with the largest shares of the heat on this mesh of 105 wavevectors, each with its number of equivalent wavevectors, its frequency, speed and lifetime, and their joint share: branch 3 at q = (0, 0, 1/3), ×2, 41 cm⁻¹, 4.8 km/s, 5.1 ps, 18.2%; branch 1 at q = (0, 0, 1/3), ×2, 23 cm⁻¹, 2.9 km/s, 6.7 ps, 8.4%; branch 2 at q = (0, 0, 1/3), ×2, 26 cm⁻¹, 3.2 km/s, 4.0 ps, 6.2%; branch 5 at q = (1/5, 0, 0), ×2, 76 cm⁻¹, 4.5 km/s, 0.98 ps, 4.9%; branch 2 at q = (1/5, 0, 0), ×2, 35 cm⁻¹, 2.6 km/s, 2.8 ps, 4.9%; branch 1 at q = (0, 1/7, 0), ×2, 27 cm⁻¹, 2.7 km/s, 3.2 ps, 4.4%; branch 1 at q = (1/5, 0, 0), ×2, 32 cm⁻¹, 2.5 km/s, 1.7 ps, 2.7%; branch 5 at q = (1/5, 0, 1/3), ×2, 82 cm⁻¹, 4.0 km/s, 0.79 ps, 2.5%. The modes nearest Γ also stand for the longer waves that the mesh misses, so their shares, and those of the lowest frequencies, depend on the mesh. The four-phonon rates are sampled at random, so the lifetime and share of a mode that is scattered mostly that way can be far off.", "It would be 23% higher without four-phonon scattering, the same with one isotope of each element, and the same by relaxation times. Tunnelling between modes gives 88% of it, or 1.4 W/(m K), which is left out of the shares of the heat above. Our own correction for the longest sound waves, which phono3py's mesh samples poorly, gives 3% of the conductivity. In grains of 100 nm, whose walls scatter every phonon, it is 1.56 W/(m K), or 99% as much. That includes 1.4 W/(m K) of tunnelling, which was calculated again with the walls' scattering added to the modes' widths. Of the heat in those grains, tunnelling aside, half is carried below 49 cm⁻¹ and nine tenths below 247, and the lowest three branches carry 55%. Tunnelling isn't calculated again for the mean values without four-phonon scattering and with one isotope of each element, but is held at 1.4 W/(m K).", "By the fitted force constants, the lowest optical mode at Γ is 54 cm⁻¹, moving the atoms mostly along a, with 45% of its kinetic energy on O (19% on O1 and 16% on O3), 27% on P and 13% on F; and the lowest mode of the waves that double the cell, at q = (0, 0, 1/2), is 33 cm⁻¹, moving the atoms mostly along a, with 41% of its kinetic energy on O (14% on O3 and 14% on O1), 26% on P, 15% on F and 10% on N. Under 40 cm⁻¹ the fit can be off by tens of cm⁻¹, and can hide a weak instability. A mode can be low because its atoms are heavy, so these shares needn't show which atom is held most loosely.", "At 300 K its phonons are strongly damped. Heat then also shifts their frequencies, which is left out, and can change the value by a third or more. The widths and the four-phonon share may be too high, and the conductivity too low, since the crystal has stiff bonds, with phonons up to 3379 cm⁻¹, and where such bonds swing, as in a molecular ion, this method can overstate four-phonon scattering. Hydrogen's zero-point motion is large, and its effect on the force constants is left out. In our test, r²SCAN gave LiH 1.5 times its measured conductivity, and NaH 3 times a pressed pellet's.", "In its harmonic spectrum, by frozen waves, a mode at Γ or on the zone's boundary is too soft, beside the calculation's noise, to be sure of its frequency or that it's real."]}, "run_times": {"this_property": ["Drawing of randomly displaced supercells: 6 s on 4 vCPUs (AMD EPYC).", "r²SCAN+rVV10 single point, 74 runs: from 5 s (132 atoms, 4 k-points) to 65 s (220 atoms, 2×2×2 k-mesh) on 16 vCPUs, summing to 18 min.", "r²SCAN DFPT permittivity and Born charges with their ground state (44 atoms, 32 k-points, further k-points of its own for the field's response): 27 s on 16 vCPUs (AMD EPYC).", "phono3py and FourPhonon, phonon Boltzmann transport with three-phonon scattering and randomly sampled four-phonon processes, after a fit of force constants to given forces (44 atoms, 105 three-phonon q-points): 19 min on 16 vCPUs (AMD EPYC).", "Together these used 10 vCPU-hours."]}}